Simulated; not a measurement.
{"formula": "CrPt9Sn2", "space_group": "P4/mmm", "property": "Mössbauer parameters", "of": {"nucleus": "119Sn"}, "method": {"name": "r²SCAN", "program": "dft", "known_error": "In our tests its isomer shifts missed 27 measured ones by 0.12 mm/s on average, and its splittings were typically a quarter off, and too large for tin(II)."}, "notes": ["The parameters are for atoms at rest. Velocities are for the γ ray of 23.87 keV. The splitting has the sign of eQVzz, for the excited level's tabulated quadrupole moment Q of −132 mb (Stone, IAEA, INDC(NDS)-0833, 2021).", "The hyperfine field rests on the calculated magnetic order, leaves out its orbital and dipolar parts, and isn't given as a value. At Sb in Pd₂MnSb it was 15% too large (Phys. Rev. C 13, OSTI 7362589).", "The isomer shift is against CaSnO₃ or SnO₂, from the density at the nucleus by a straight line that is fitted to the measured shifts of 27 sites. How well it ranks similar crystals hasn't been tested.", "Spin–orbit coupling is left out, which can move the gradients at and beside Pt and Sn. In our tests it moved some heavy elements' by next to nothing, and Bi's in Bi₂Se₃ by over half.", "The gradients are those of the magnetic state, whose order, uneven filling of the orbitals or slight distortion can give a site a gradient or an asymmetry that the structure's symmetry forbids.", "The remaining notes are on the crystal's structure and ground state.", "r²SCAN puts the magnetic metals Cr, Fe and Co too low in energy beside many of their compounds, so one that has been made can seem unstable, most of all where that element is among its competing phases.", "r²SCAN can give a metal moments that are too large, or that the real one lacks, and can choose the wrong order."], "structure": {"cell": {"a": 3.98, "c": 11.984}, "sites": [["Cr", "1a", 0, 0, 0], ["Pt", "1c", 0.5, 0.5, 0], ["Pt", "2e", 0, 0.5, 0.5], ["Pt", "2h", 0.5, 0.5, 0.3309], ["Pt", "4i", 0, 0.5, 0.1594], ["Sn", "2g", 0, 0, 0.3277]], "relaxed_in": "r²SCAN", "starting_structure": "a calculated one from the Alexandria database"}, "values": {"sites": {"Sn": {"isomer_shift_mm_per_s": 1.37, "quadrupole_splitting_mm_per_s": -0.06, "Vzz_1e21_V_per_m2": 0.77, "asymmetry": 0, "Vzz_axis": "along c", "contact_hyperfine_field_T": null}}}, "ground_state": {"method": "r²SCAN", "program": "dft", "energy_above_hull_meV_per_atom": 22, "magnetic_order": "ferromagnetic"}, "notes_on_the_results": {"notes": ["At Sn the calculation gives a contact hyperfine field of −28.6 T, counted as positive along the crystal's net spin moment.", "By Löwdin's projections, Sn's valence shell holds 1.43 s and 2.61 p electrons, of which the p orbital along the axis of Vzz holds 0.88 electrons, and the two across it 0.87 each on average. These counts move charge from anions to cations, so they compare only between sites with like neighbours, and to about 0.03 electron. In our tests an imbalance of under 0.2 electron followed the gradient poorly. In a few test crystals an s electron was worth about +3.6 mm/s of shift, and a p electron −0.4."]}, "run_times": {"this_property": ["r²SCAN single point with electric field gradients, 2 runs (12 atoms, spin-polarised): 39 s (486 k-points) and 50 s (972 k-points) on 16 vCPUs (AMD EPYC).", "r²SCAN single point (12 atoms, 648 k-points, spin-polarised): 29 s on 16 vCPUs (AMD EPYC).", "Together these used 31 vCPU-minutes."]}}